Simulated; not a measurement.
{"formula": "C18H15BrNO3P", "space_group": "P-1", "property": "effective masses", "method": {"name": "r²SCAN+rVV10 without spin–orbit coupling or phonons, as the bare bands' conductivity masses, averaged over each edge's carriers at 300 K", "program": "The DFT code and BoltzTraP2 26.3.1"}, "notes": ["A carrier's mass is the harmonic mean over directions.", "The distance to the next band is the least at one k-point, among the states within 0.1 eV of the edge.", "A density-of-states mass gives the effective density of states at 300 K, and can lie under the conductivity mass where a band isn't parabolic.", "Values are capped at 50 mₑ. A heavier mass is only rough, and the interpolation's noise can make it far too light.", "Coordinates of k are in the reciprocal axes of the conventional cell.", "The remaining notes are on the crystal's structure and ground state.", "In a crystal of molecules, the gap in r²SCAN+rVV10 was typically 35 to 45% narrower than by G₀W₀ in our tests."], "values": {"electron_mass_mₑ": 6.8, "electron_masses_by_direction_mₑ": {"at 5° from the normal to the ab plane": 4.5, "at 18° from the normal to the bc plane": 7.7, "at 11° from b": 11}, "electron_density_of_states_mass_mₑ": 6.9, "effective_density_of_conduction_states_at_300_K_per_cm3": 4.6e+20, "conduction_bottom_at": "near k = (0.1, 0.24, 0.35)", "distance_to_the_next_conduction_band_eV": 0.01, "hole_mass_mₑ": 34, "hole_masses_by_direction_mₑ": {"at 20° from the normal to the bc plane": 19, "at 20° from c": "over 50", "at 14° from b": "over 50"}, "hole_density_of_states_mass_mₑ": 9.4, "effective_density_of_valence_states_at_300_K_per_cm3": 7.2e+20, "valence_top_at": "zone-boundary point k = (0, 0.5, 0)", "distance_to_the_next_valence_band_eV": 0.2}, "structure": {"cell": {"a": 9.916, "b": 10.205, "c": 10.377, "alpha": 107.61, "beta": 96.09, "gamma": 117.84}, "sites": [["C", "2i", -0.0096, 0.3197, 0.0605], ["C", "2i", 0.0106, 0.39, 0.2039], ["C", "2i", 0.0648, 0.1944, 0.6314], ["C", "2i", 0.1052, 0.4074, 0.0049], ["C", "2i", 0.1406, 0.5413, 0.2916], ["C", "2i", 0.1465, 0.3507, 0.6363], ["C", "2i", 0.1471, 0.135, 0.6869], ["C", "2i", 0.2368, 0.5597, 0.0893], ["C", "2i", 0.2508, 0.2231, 0.2282], ["C", "2i", 0.2556, 0.6271, 0.2338], ["C", "2i", 0.2758, 0.1717, 0.333], ["C", "2i", 0.2963, 0.1822, 0.107], ["C", "2i", 0.3108, 0.4496, 0.6987], ["C", "2i", 0.3111, 0.2349, 0.7462], ["C", "2i", 0.3459, 0.0795, 0.3181], ["C", "2i", 0.3687, 0.0925, 0.0914], ["C", "2i", 0.3947, 0.392, 0.7545], ["C", "2i", 0.3923, 0.0421, 0.1972], ["H", "2i", 0.0634, 0.8815, 0.416], ["H", "2i", 0.1109, 0.7999, 1.0053], ["H", "2i", 0.0821, 0.3954, 0.5916], ["H", "2i", 0.0913, 0.3564, 0.8929], ["H", "2i", 0.0865, 0.0139, 0.6847], ["H", "2i", 0.1559, 0.5924, 0.404], ["H", "2i", 0.196, 0.2944, 0.2406], ["H", "2i", 0.2407, 0.2029, 0.4277], ["H", "2i", 0.2756, 0.2203, 0.024], ["H", "2i", 0.3233, 0.6248, 0.0419], ["H", "2i", 0.3746, 0.5719, 0.7039], ["H", "2i", 0.3613, 0.0377, 0.3995], ["H", "2i", 0.379, 0.8231, 0.4259], ["H", "2i", 0.4055, 0.06, -0.0016], ["H", "2i", 0.5226, 0.4669, 0.803], ["P", "2i", 0.4667, 0.0888, 0.7097], ["O", "2i", 0.353, 0.9466, 0.5791], ["O", "2i", 0.3946, 0.1767, 0.8049], ["O", "2i", 0.4617, 0.9488, 0.1718], ["N", "2i", 0.3881, 0.7775, 0.3269], ["Br", "2i", 0.1387, 0.7298, 0.7139]], "relaxed_in": "r²SCAN+rVV10", "starting_structure": "a measured one from the Crystallography Open Database"}, "ground_state": {"method": "r²SCAN+rVV10", "program": "dft", "energy_above_hull_meV_per_atom": 218, "magnetic_order": "none"}, "notes_on_the_results": {"notes": ["Holes, whose edge lies at the zone-boundary point k = (0, 0.5, 0): 19.0 mₑ at 20° from the normal to the bc plane, 51 at 20° from c and 63 at 14° from b, with a harmonic mean of 34.0. Their density-of-states mass, with all bands and valleys, is 9.40 mₑ. At the edge's own wavevector, the next band lies 0.30 eV lower. Among the states within 0.1 eV of the edge, that vertical distance falls to about 0.20 eV.", "The remaining notes are on the crystal's structure and ground state.", "Its volume ends 7% smaller than in the measured structure from which it began. The calculation leaves out thermal and zero-point expansion."], "on_the_method": {"known_error": "We have no test on crystals of molecules or on bands as narrow as its electrons' and holes', whose masses depend strongly on the functional, and whose real carriers often hop as small polarons."}}, "run_times": {"this_property": ["r²SCAN+rVV10 single point with band energies, 6 runs (78 atoms, 18 k-points): from 38 s (bands at 1 k-point) to 2.6 min (bands at 320 k-points) on 16 vCPUs (Intel Xeon), summing to 9.1 min.", "BoltzTraP2, band interpolation and Boltzmann transport (78 atoms, 10 bands, 328 irreducible k-points): 4 s on 4 vCPUs (Intel Xeon).", "Together these used 2.4 vCPU-hours."]}}